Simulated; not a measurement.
{"formula": "ScRh2Ga", "space_group": "P4/mmm", "property": "optical response and colour of a metal", "method": {"name": "r²SCAN", "program": "dft", "known_error": "In our tests on 21 metals, its reflectance near 633 nm missed the measured one by 4 percentage points in the median, but by 19 to 28 in copper, TiN and AuAl₂, and in an earlier test by 38 in VN."}, "notes": ["The spectrum is that of independent particles, without local fields or spin–orbit coupling. The free electrons' damping isn't calculated, but taken as 0.1 eV. The transitions between bands are smeared by 0.1 eV, and their lifetimes, which would smooth peaks and dips, are left out.", "A reflectance is a flat surface's at normal incidence, and the colour is that of its mirror reflection in daylight. They and ε are means over polarisations. The film is free-standing and has that mean ε, and the sunlight is AM1.5G. The sphere is far smaller than the wavelength, and a value for a range is a mean over photon energy. The dip is the lowest clear local minimum from 390 to 750 nm, and its place is only rough.", "The lowest plasmon is taken as the first energy at which ε₁ rises through zero with an ε₂ under 2, or under 5 if that zero is sharp. The strongest peak of energy loss can lie far higher. Over 8 eV ε₁ often grazes zero, so the plasmon can be many eV wide, and another zero could have counted. Its energy hasn't been tested against measurement."], "values": {"unscreened_plasma_energy_of_free_electrons_eV": 2.99, "least_unscreened_plasma_energy_over_polarisations_eV": 2.55, "polarisation_of_plasmon_and_onset": "along c", "lowest_plasmon_eV": 13.15, "interband_onset_eV": 0.33, "reflectance_percent": {"450 nm": 53, "550 nm": 48, "633 nm": 51, "650 nm": 51}, "permittivity_at_633_nm": {"ε1": 4.5, "ε2": 20}, "dip_in_reflectance": {"wavelength_nm": 530, "reflectance_percent": 48}, "interband_ε2": {"0.5 eV": 20, "0.75 eV": 41, "1 eV": 44, "1.25 eV": 39, "1.5 eV": 25, "2 eV": 20, "3 eV": 14, "5 eV": 15}, "colour_CIELAB": {"L*": 76, "a*": 3, "b*": -3, "C*": 4}, "sunlight_absorbed_by_an_opaque_piece_percent": 45, "daylight_through_a_10_nm_film_percent": 23, "width_of_hyperbolic_range_eV": 0.0, "absorption_of_a_small_sphere_in_water_um2_per_um3": {"400 to 700 nm": 13, "700 to 1350 nm": 4.6}, "mean_interband_ε2_from_800_to_2500_nm": 37}, "structure": {"cell": {"a": 4.234, "c": 3.298}, "sites": [["Sc", "1a", 0, 0, 0], ["Rh", "2e", 0, 0.5, 0.5], ["Ga", "1c", 0.5, 0.5, 0]], "relaxed_in": "r²SCAN", "starting_structure": "a calculated one from the Open Quantum Materials Database"}, "ground_state": {"method": "r²SCAN", "program": "dft", "energy_above_hull_meV_per_atom": 24, "magnetic_order": "none"}, "notes_on_the_results": {"notes": ["The free electrons' plasma energy is 2.99 eV (2.6 across c and 3.7 along c). The plasmon is given for light polarised along c, where the crystal conducts best. That polarisation's ε₁ first rises through zero at 0.45 eV, but with an ε₂ of 19 that is too damped to count as a plasmon. The lowest zero that is sharp, or has little loss, is the plasmon at 13.15 eV.", "Up to 8 eV, the mean ε₂ of the transitions between bands has local peaks of 45 at 0.9 eV and 18 at 4.8 eV. For light polarised along c, the ε₂ of the transitions between bands first reaches 1 at 0.33 eV. A clear window, in which it stays under 1 just above the plasmon, is looked for only where the plasmon lies under 5 eV.", "At 633 nm, depending on the polarisation, it reflects 52% across c and 48% along c, a contrast of 4 points.", "Between 0.5 and 5 eV, a small sphere of it in water absorbs with its most prominent peak at 3.38 eV, where its cross-section for each volume is 29 μm² per μm³ and ε is 1.5 + 8.9i for the polarisation that absorbs most. By 5 eV that cross-section has risen further, to 37. The sphere's plasmon needs ε₁ near −3.5 and a small ε₂.", "From 0.97 eV to 1.57 eV, ε₁ is negative for one polarisation and positive for another, and that is the widest of several such stretches. But to count as hyperbolic it has to be larger in size than ε₂ in both, and no such range is 0.05 eV wide. Within that stretch it comes nearest at 1.20 eV, where ε is 14 + 44i across c and −12 + 39i along c.", "The remaining notes are on the crystal's structure and ground state.", "The crystal lies 24 meV per atom above another structure of this formula, one from the Materials Project in space group Fm-3m."]}, "run_times": {"this_property": ["r²SCAN single point with independent-particle optics (4 atoms, 900 k-points, 225-point k-mesh for the optics, 64 bands, k·p interpolation between the k-points): 24 s on 4 vCPUs (AMD EPYC)."]}}